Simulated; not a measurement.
{"material": "amorphous In₂O₃", "defect": "interstitial O", "method": "These results are calculated by density functional theory, in the hybrid HSE06 unless a key names another functional. The film is modelled by 6 periodic cells, with no surface, which were chosen from 8 for a low energy and a wide gap. First the learned potential PET-MAD-S 1.6 quenched them from the melt at about 60 K/ps, with springs to keep hot anions from pairing. r²SCAN then aged each by keeping whichever of over 100 local disturbances lowered it, and r²SCAN+rVV10 relaxed it to zero stress. Plain r²SCAN then relaxed its atoms once more. Each site is a random hollow of a cell. The film only relaxes about the defect, and isn't melted or annealed with it. The search can move the defect by a bond or more, and to another place at each charge. Our plane-wave PAW DFT code relaxed each charge at fixed volume and spin, first in r²SCAN (500 eV) from distorted starts and from the neighbouring charges' structures, and then in HSE06 (450 eV) from the best of those, at the k-point (¼, ¼, ¼), with Γ too for the band edges. Spin–orbit coupling and zero-point motion are left out. Charged cells have Kumagai and Oba's correction, and vertical levels that of Gake et al., both in our own code, with the film's dielectric constants from perturbation theory in r²SCAN, at Γ in one to three of its cells.", "known_error": "In our tests, mostly on vacancies, H and main-group guests in oxides and nitrides, a site's thermodynamic level in HSE06 moved by 0.05 eV in VASP at the same structures (root mean square), by 0.2 in a cell four times as large, and by 0.2 with 60% more starts, which moved a mean of six sites by 0.1. Most hardly moved, and a few by 1 eV or more. Those starts moved HSE06's vertical levels by 0.4 eV, and formation energies in both HSE06 and r²SCAN by 0.2, apart from two sites in Si₃N₄. Where we compared them, HSE06's gaps of such cells lay from about 1.5 eV under measured ones (SiO₂ and AlN) to about 1 over (Nb₂O₅), so whether a level near an edge is in a real film's gap isn't settled.", "check_against_measurements": "In HSE06, eleven vertical levels in amorphous oxides were 0.9 eV from measured absorption, photoemission and detrapping energies (root mean square), which misses our bar of 0.6, though an absorption also has the attraction that these leave out. The error in a change was 1.2 eV, against 2.1 for predicting none. HSE06's thermodynamic levels in two silicate glasses failed against redox potentials in melts: under 80% of pairs were in order, and changes were worse than predicting none. A melt compensates each charge and these cells don't, and the errors follow the defect's charge, by about 1 eV for each unit.", "definitions": "A level is the Fermi level at which two relaxed charges are equal in energy, whatever barrier lies between them. A vertical level keeps the atoms of its first charge, and has no attraction between electron and hole. Each method's edges are its own highest filled and lowest empty levels of the same cell with nothing added. They can be tail states, and they and the film's own traps can lie on the miscoordinated atoms that a fast quench leaves. U is the level at which a charge gains an electron less that at which it loses one. It is given only at sites where every carrier is on or beside the defect, so its mean needn't be the difference of the mean levels. A carrier counts as spread if under about half of it lies in a sphere of 15 atoms' volume. So small a cell can't hold a shallow, hydrogen-like state. A state with no unpaired electron is spin-restricted. Each method has its own state of each charge, which is the lowest that it found, except that one with a spread carrier has to be 0.7 eV lower to count, and one with a carrier trapped elsewhere 0.5 eV. Charges that weren't tried can be lower, as the film itself can trap further carriers. A bond is any contact within 0.45 Å of the covalent radii's sum that no third atom bridges at over 80°. Formation energies have the Fermi level at the method's own valence edge, and exchange atoms with O₂ molecules. They leave out what the glass itself gained, where undoing the defect shows a gain.", "charges_tried": ["+1", "0", "−1", "−2"], "sites": 6, "levels": [{"charges": "+1/0", "above_valence_edge_in_hse06_ev": {"mean": 0.81, "standard_deviation": 0.32, "sites": 6}, "below_conduction_edge_in_hse06_ev": {"mean": 1.31, "standard_deviation": 0.34, "sites": 6}, "above_valence_edge_by_site_in_hse06_ev": [0.23, 0.78, 0.93, 0.84, 1.23, 0.82], "above_valence_edge_in_r2scan_ev": {"mean": 0.12, "standard_deviation": 0.18, "sites": 6}}, {"charges": "0/−1", "above_valence_edge_in_hse06_ev": {"mean": 2.6, "standard_deviation": 0.29, "sites": 6}, "below_conduction_edge_in_hse06_ev": {"mean": -0.48, "standard_deviation": 0.28, "sites": 6}, "above_valence_edge_by_site_in_hse06_ev": [2.55, 2.97, 2.85, 2.16, 2.61, 2.45], "above_valence_edge_in_r2scan_ev": {"mean": 1.55, "standard_deviation": 0.3, "sites": 6}, "notes_on_hse06": ["At all 6 sites it lies above the conduction edge, so charge −1 is at best metastable."]}, {"charges": "−1/−2", "above_valence_edge_in_hse06_ev": {"mean": 1.5, "standard_deviation": 0.17, "sites": 6}, "below_conduction_edge_in_hse06_ev": {"mean": 0.62, "standard_deviation": 0.08, "sites": 6}, "above_valence_edge_by_site_in_hse06_ev": [1.65, 1.46, 1.63, 1.56, 1.48, 1.19], "above_valence_edge_in_r2scan_ev": {"mean": 0.8, "standard_deviation": 0.23, "sites": 6}, "notes_on_hse06": ["At 2 of the 6 sites neither charge is the lowest anywhere in the gap."]}, {"charges": "0/−2", "above_valence_edge_in_hse06_ev": {"mean": 2.05, "standard_deviation": 0.17, "sites": 6}, "below_conduction_edge_in_hse06_ev": {"mean": 0.07, "standard_deviation": 0.14, "sites": 6}, "above_valence_edge_by_site_in_hse06_ev": [2.1, 2.22, 2.24, 1.86, 2.04, 1.82], "above_valence_edge_in_r2scan_ev": {"mean": 1.17, "standard_deviation": 0.18, "sites": 6}, "notes_on_hse06": ["At 2 of the 6 sites it lies above the conduction edge, so charge −2 is at best metastable."]}], "vertical_levels": [{"from_charge": "+1", "to_charge": "0", "above_valence_edge_in_hse06_ev": {"mean": 2.59, "standard_deviation": 0.22, "sites": 6}, "below_conduction_edge_in_hse06_ev": {"mean": -0.47, "standard_deviation": 0.18, "sites": 6}, "above_valence_edge_by_site_in_hse06_ev": [2.47, 2.63, 2.81, 2.32, 2.87, 2.41], "notes_on_hse06": ["At all 6 sites it lies within the conduction band."]}, {"from_charge": "0", "to_charge": "+1", "above_valence_edge_in_hse06_ev": {"mean": -0.23, "standard_deviation": 0.2, "sites": 2}, "below_conduction_edge_in_hse06_ev": {"mean": 2.39, "standard_deviation": 0.13, "sites": 2}, "above_valence_edge_by_site_in_hse06_ev": [null, null, null, -0.37, -0.09, null], "notes_on_hse06": ["At 4 of the 6 sites there is no value, as a carrier lay away from the defect, the orbital nearest the gap wasn't the defect's, the changed state wasn't found on it, or a calculation failed. The mean leaves such sites out.", "At 2 of the 6 sites it lies within the valence band."]}, {"from_charge": "−1", "to_charge": "0", "above_valence_edge_in_hse06_ev": {"mean": 0.0, "standard_deviation": 0.03, "sites": 3}, "below_conduction_edge_in_hse06_ev": {"mean": 2.16, "standard_deviation": 0.06, "sites": 3}, "above_valence_edge_by_site_in_hse06_ev": [-0.02, -0.01, null, null, 0.03, null], "notes_on_hse06": ["At 2 of the 6 sites it lies within the valence band.", "At 3 of the 6 sites there is no value, as a carrier lay away from the defect, the orbital nearest the gap wasn't the defect's, the changed state wasn't found on it, or a calculation failed. The mean leaves such sites out."]}, {"from_charge": "−1", "to_charge": "−2", "above_valence_edge_in_hse06_ev": {"mean": 3.29, "standard_deviation": 0.18, "sites": 2}, "below_conduction_edge_in_hse06_ev": {"mean": -1.13, "standard_deviation": 0.11, "sites": 2}, "above_valence_edge_by_site_in_hse06_ev": [null, null, null, 3.16, 3.42, null], "notes_on_hse06": ["At 4 of the 6 sites there is no value, as a carrier lay away from the defect, the orbital nearest the gap wasn't the defect's, the changed state wasn't found on it, or a calculation failed. The mean leaves such sites out.", "At 2 of the 6 sites it lies within the conduction band."]}, {"from_charge": "−2", "to_charge": "−1", "above_valence_edge_in_hse06_ev": {"mean": 0.27, "standard_deviation": 0.15, "sites": 5}, "below_conduction_edge_in_hse06_ev": {"mean": 1.86, "standard_deviation": 0.11, "sites": 5}, "above_valence_edge_by_site_in_hse06_ev": [0.38, null, 0.4, 0.07, 0.33, 0.14], "notes_on_hse06": ["At 1 of the 6 sites there is no value, as a carrier lay away from the defect, the orbital nearest the gap wasn't the defect's, the changed state wasn't found on it, or a calculation failed. The mean leaves such sites out."]}], "u_by_charge_in_hse06_ev": {"0": {"mean": 1.79, "standard_deviation": 0.42, "sites": 6}, "−1": {"mean": -1.1, "standard_deviation": 0.32, "sites": 6}}, "states_in_hse06": [{"charge": "+1", "sites_by_where_its_carriers_lie": {"on or beside the defect": 6}, "sites_where_it_is_the_lowest_of_the_charges_tried_somewhere_in_the_gap": 6, "sites_by_unpaired_electrons": {"1": 6}, "sites_by_element_with_most_spin": {"O": 6}, "sites_with_a_new_bond_between_anions": {"O–O": 6}, "formation_energy_in_hse06_ev": {"mean": -0.17, "standard_deviation": 0.33, "sites": 6}, "formation_energy_in_r2scan_ev": {"mean": 0.39, "standard_deviation": 0.33, "sites": 6}}, {"charge": "0", "sites_by_where_its_carriers_lie": {"on or beside the defect": 6}, "sites_where_it_is_the_lowest_of_the_charges_tried_somewhere_in_the_gap": 6, "sites_by_unpaired_electrons": {"0": 6}, "sites_with_a_new_bond_between_anions": {"O–O": 6}, "formation_energy_in_hse06_ev": {"mean": 0.63, "standard_deviation": 0.2, "sites": 6}, "formation_energy_in_r2scan_ev": {"mean": 0.51, "standard_deviation": 0.21, "sites": 6}}, {"charge": "−1", "sites_by_where_its_carriers_lie": {"on or beside the defect": 6}, "sites_where_it_is_the_lowest_of_the_charges_tried_somewhere_in_the_gap": 0, "sites_by_unpaired_electrons": {"1": 6}, "sites_by_element_with_most_spin": {"O": 6}, "formation_energy_in_hse06_ev": {"mean": 3.23, "standard_deviation": 0.37, "sites": 6}, "formation_energy_in_r2scan_ev": {"mean": 2.06, "standard_deviation": 0.38, "sites": 6}}, {"charge": "−2", "sites_where_it_is_the_lowest_of_the_charges_tried_somewhere_in_the_gap": 4, "sites_by_unpaired_electrons": {"0": 6}, "formation_energy_in_hse06_ev": {"mean": 4.73, "standard_deviation": 0.36, "sites": 6}, "formation_energy_in_r2scan_ev": {"mean": 2.85, "standard_deviation": 0.34, "sites": 6}}], "film": {"cells": 6, "atoms_in_a_cell": {"In": 42, "O": 63}, "atoms_of_all_its_cells_by_number_of_bonds_in_r2scan": {"In": {"4": 3, "5": 90, "6": 153, "7": 6}, "O": {"3": 90, "4": 288}}, "density_in_r2scan_rvv10_g_per_cm3": 7.04, "static_dielectric_constant_in_r2scan": 15.31, "electronic_dielectric_constant_in_r2scan": 4.63, "gap_in_hse06_ev": 2.12, "gap_in_r2scan_ev": 1.12, "cells_found_to_trap_one_hole_stably_with_nothing_added_in_hse06": "6 of 6", "level_of_that_hole_above_valence_edge_in_hse06_ev": {"mean": 0.68, "standard_deviation": 0.09, "sites": 6}, "cells_found_to_trap_one_electron_stably_with_nothing_added_in_hse06": "0 of 6"}, "run_times": ["a batch of r²SCAN relaxations in our DFT code, 200 runs (105 to 106 atoms): 16 to 1,343 s each on 16 vCPUs (AMD EPYC, Intel Xeon).", "a batch of r²SCAN single points in our DFT code, 6 runs (105 atoms): 11 to 14 s each on 16 vCPUs (AMD EPYC).", "a batch of HSE06 relaxations in our DFT code, 49 runs (2 to 106 atoms): 22 to 1,578 s each on 16 vCPUs (AMD EPYC).", "a batch of HSE06 single points in our DFT code, 12 runs (105 to 106 atoms): 35 to 1,240 s each on 16 vCPUs (AMD EPYC)."]}